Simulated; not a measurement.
{"formula": "RbBS3", "space_group": "P2_1/c", "property": "point defect", "of": {"defect": "interstitial H"}, "method": {"name": "HSE06 supercell at one k-point, with the atoms held where r²SCAN left them after a search in PBEsol, and corrected for its size", "program": "VASP 6.6.1, with our DFT code for the band gap and the permittivities, and pydefect 0.10.1 for the correction", "known_error": "This sort of defect wasn't checked systematically, but donors' levels deeper than 0.1 eV were 0.3 eV from measured ones on average, and anion vacancies' 0.5 eV; it binds localised holes less deeply than our study in r²SCAN, by up to 2 eV in the widest gaps."}, "notes": ["Charges from +1 to −1 were calculated, in a supercell of 60 atoms whose images lie 10.3 Å apart. There, at one mean-value k-point, away from Γ, VASP relaxed eleven defect structures with PBEsol, and then, with r²SCAN, the best at each charge that the defect held. A relaxation stops, often at its first step in the second functional, once it is predicted to gain under 4 meV more in the first or 8 meV in the second, and that gain is counted. One that runs out of steps may have up to 50 meV left. The size correction (after Kumagai and Oba) uses a static permittivity of 5.9 to 9.0 by axis.", "Only its likeliest places were calculated, so a lower one may have been missed. Only the nearest neighbours are listed, so longer bonds may be left out.", "The remaining notes are on the crystal's structure and ground state.", "The gap in r²SCAN is typically 20 to 30% too narrow, by our tests."], "caution": "Some of these results are doubtful; see the notes after them.", "structure": {"cell": {"a": 7.128, "b": 11.925, "c": 5.83, "beta": 105.04}, "sites": [["Rb", "4e", 0.2412, 0.0802, 0.2976], ["B", "4e", 0.2084, 0.7317, 0.1839], ["S", "4e", 0.0557, 0.6962, 0.8731], ["S", "4e", 0.31, 0.5972, 0.348], ["S", "4e", 0.4337, 0.6772, 0.6689]], "relaxed_in": "r²SCAN", "starting_structure": "a measured one from the Crystallography Open Database"}, "values": {"host_band_gap_eV": 3.47, "stable_charges": [1, -1], "transition_levels": [{"charges": "+1/-1", "above_valence_band_eV": 1.27, "below_conduction_band_eV": 2.21}]}, "ground_state": {"method": "r²SCAN", "program": "our DFT code", "energy_above_hull_meV_per_atom": 0, "magnetic_order": "none"}, "notes_on_the_results": {"notes": ["VASP then ran HSE06 on four of the defect's structures and on the perfect cell, with the atoms held. Those are the states that were stable in r²SCAN or might become so, and the hybrid hasn't tested any other charge. The valence-band top is the perfect cell's highest level, moved by r²SCAN's step from its k-point to the true top, and the gap of 3.5 eV is HSE06's by our DFT code.", "As the Fermi level rises through the gap, the defect's charge goes from +1 to −1. (+1/−1) lies 1.27 eV above the valence-band top and 2.21 eV below the conduction-band bottom. It takes more than one electron at once (negative U), and there the charge 0 lies 0.11 eV higher.", "Counting from the valence-band top, the study from r²SCAN's energies, in the same gap, has (+1/0) unsettled at 0.82 eV; (0/−1) at 1.58 eV. That study's energy at a charge of 0 isn't plain r²SCAN's, whose self-interaction tends to spread a carrier. The trapped hole's energy is taken from its orbital, as calculated in the same structure without that carrier.", "At a charge of +1, it has 1 S at 1.36 Å. At a charge of −1, it has 1 S at 1.36 Å.", "With self-interaction taken out, the study in r²SCAN traps a hole 1.58 eV from the valence-band top, at a charge of 0. Methods can differ by half an eV or more on such a carrier, even on one structure.", "HSE06 often makes so wide a gap too narrow, by a few tenths of an eV or, in the widest, by over 2 eV, so levels may lie further from one edge or both than is given, and one just inside the true gap may be missed."]}, "run_times": {"this_property": ["Our DFT code, r²SCAN single point (20 atoms, 24 k-points): 10 s on 4 vCPUs (Intel Xeon).", "Our DFT code, HSE06 single point with band energies (20 atoms, 24 k-points, bands at 4 k-points): 93 s on 32 vCPUs (AMD EPYC).", "Our DFT code, r²SCAN single point with band energies (20 atoms, 40 k-points, bands at 4 k-points): 23 s on 4 vCPUs (AMD EPYC).", "Our DFT code, r²SCAN DFPT Γ-point phonons, permittivity and Born charges with their ground state (20 atoms, 40 k-points, further k-points of its own for the field's response): 43 s on 16 vCPUs (AMD EPYC).", "pydefect, finite-size charge corrections, 28 runs: 2 to 3 s each on 4 vCPUs, summing to 63 s.", "Its runs, timed or not, include those on the perfect crystal, and the semilocal search for the defect's structures."]}}